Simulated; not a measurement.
{"property": "capture of carriers at a defect's level", "host": "rhombohedral LaAlO₃", "formula": "LaAlO3", "space_group": "R-3c", "defect": "Co on a site of Al", "symbol": "Co_Al", "level": "(+1/0)", "series": ["Capture at the levels of Co_Al in rhombohedral LaAlO₃", "Capture at the (+1/0) level of Co_Al in rhombohedral LaAlO₃, alone and with a neighbouring defect", "Capture at the (+1/0) level of defects on a site of Al in rhombohedral LaAlO₃", "Capture at the (+1/0) level of Co on a cation's site, in several hosts"], "method": "Every value is calculated by DFT, and not measured, in our plane-wave PAW DFT code. Each is under its method's name: the screened hybrid HSE06; DD-r²SCAN, which is r²SCAN with a share of 1/ε∞ = 0.226 of unscreened exact exchange; the middle-range hybrid HISS; or plain r²SCAN, whose gap is too narrow. The cell has 160 sites, on r²SCAN's lattice, with one mean-value k-point and smooth cutoffs centred on 510 eV (HSE06 and HISS) and 540 eV (DD-r²SCAN and r²SCAN). Each charge's start came from a search of many sites, shapes and spins in r²SCAN and HSE06. HSE06 relaxed those starts. To find two states that a downhill path joins, one charge's structure is then given the other charge and relaxed. Each method relaxed both states at those spins, and followed each along the line through the minima, with closed shells kept unpolarised. Lower electronic states were searched for at both minima's structures, and not at the other points. The points take a looser SCF tolerance than the default, which moved a test's energy by under 0.2 meV. Where the carrier leaves its orbital on the defect, the difference of the two curves is extended as a straight line. Levels have Kumagai and Oba's correction (Phys. Rev. B 89, 195205), and count from that method's own band edges. The ions beyond the cell are added, as a second vibration that a point charge displaces, to the relaxation energies, Huang–Rhys factors, light, barriers and cross-sections. Cross-sections follow Alkauskas, Yan and Van de Walle (Phys. Rev. B 90, 075202), on each method's anharmonic curves. All take HSE06's electron–phonon coupling with the bands within 26 meV of the edge, uncorrected for the cell's charge, and a point charge's Sommerfeld factor at HSE06's harmonic mean mass. That analysis is by our own code. There is no spin–orbit coupling, dispersion term, vibrational entropy or narrowing of the gap by vibrations.", "lab_check": {"result": "This kind missed most of the marks that were set before it was compared with measurements. Only its levels passed. The figures are HSE06's, mostly for Si, Ge and GaN, and no gate oxide or silicon nitride was checked.", "levels": "Passed in HSE06 and DD-r²SCAN, and missed in the other two. 55 of 57 were found, and missed by 0.13 eV on average (10% of the gap), and by up to 0.67. DD-r²SCAN's missed by 0.13, HISS's by 0.18 and r²SCAN's by 0.28. Differences within a host missed by 0.14 eV, which is 90% of their mean size, though those over 0.2 eV had the right sign in 93% of pairs. The only three in oxides (Ga₂O₃ and ZnO) were all about 0.4 eV too shallow (34 to 71% of their depth). HSE06's gaps of GaN and AlN are 8% too narrow, and the other hybrids' 5 to 16% too wide. Oxides' gaps may be further off.", "relaxation_energies": "Missed. 20 were too large by 0.17 eV on average (53% of the measured mean), as an offset and not a factor, and the other hybrids' were larger still. In GaN about 0.07 eV of that comes from how the measured ones are defined. Changes within a host were good to 28%, and those over 0.1 eV had the right sign in 96% of pairs. Ten phonon energies were 37% too low, largely as they leave out the ions beyond the cell.", "light": "Missed. All 16 energies were too low, by 0.45 eV on average (17%; DD-r²SCAN's missed by 12% and HISS's by 11%) and by up to 1.3 in ZnO, though changes over 0.2 eV within a host all had the right sign. Ten widths in GaN were within 11% on average, but their order was unreliable.", "cross_sections": "Missed badly. 30 of 44 got a value. The 16 that release under three times their relaxation energy were off by a median factor of 10, and by up to 10⁵. The other 14 were off by a median factor of about 6,000, and by up to 10¹⁰ or more, nearly all too low, as were all 7 at attractive centres.", "barriers": "Missed. The cross-sections' own had a value for only 11, which missed by 0.02 eV on average, or as much as their size. Of the 16 classical barriers on the curves, 8 were under 0.1 eV, and the rest were 0.12 to 2.3 eV. So a high barrier or a small cross-section here doesn't show that the real capture is slow."}, "known_error": "A random sample, of 69 levels of 25 defects, was repeated in HSE06 in a cell about twice as large, at one k-point. In gaps over 2 eV the levels moved by 0.3% of the gap on average, the relaxation energies by 1.5% of their mean and the barriers by 5% of theirs. In narrower gaps those were 1.3%, 7% and 27%, the last mostly in a few cases. Cross-sections typically moved under twofold, but at worst by over 10⁵ (in Ge). By the later, fuller set of those repeats, about one in nine distances between the minima, and one in seven Huang–Rhys factors, moved by 10% or more. Searching 26 crossings in all coordinates changed their barriers by about 20% of their mean, and lowered 5 by over 0.1 eV. In a small cell, VASP's HSE06 repeated 172 sums of the two relaxation energies to 0.3% of their mean in the wider gaps, and to 0.5% in the narrower. In one more it ended in another electronic state, and was 55% higher. A barrier that rests on an extended curve is rough. Searching 47 defects again, with three times the random moves, found a state that was over 0.1 eV lower at 5 of their 154 stable charges (3%), all in oxides.", "definitions": "Q is the mass-weighted distance along the straight line from the higher charge's minimum (x = 0) to the lower's (x = 1). A charge's relaxation energy is its energy at the other's structure above its own minimum. Its phonon energy is from the cell's curvature along Q about that minimum, and its Huang–Rhys factor counts the phonons in its relaxation. A barrier on the curves is the least classical energy at which the two states meet, with the carrier at its band's edge. Tunnelling or a crossing off the line can make a real activation energy far lower, and a repulsive centre's field adds to it. Marcus's is (released − λ)²/4λ, for the mean relaxation energy λ, where the two are within twofold. A capture is inverted if it releases more than the final charge's relaxation energy. Light's energies are vertical ones, between the level and that band's edge. They're given where they lie in the gap and both charges keep the carrier on the defect, and don't show that it glows. A width is at half height, for a Gaussian. It takes one vibration along the line for all those in the cell, and so is narrower than they would give wherever soft and stiff ones both take part. A cross-section is for direct capture by many phonons alone, into one final structure, and is the coefficient over √(3kT/m), with the density-of-states mass. It leaves out capture through excited or hydrogen-like states, other vibrations, Auger capture and light, so a real one can be far larger. The carrier is taken to be in its band, though many oxides trap holes by themselves. A host's atom between the sites, with an empty site beside it, has sometimes just swung aside by about 1 Å, with its bonds whole. A small v is a vacancy.", "notes_with_values_in_HSE06_unless_they_name_another_method": ["Some of these results are doubtful; see the notes after them."], "band_gap_eV": {"HSE06": 5.47, "DD-r²SCAN": 6.24, "HISS": 6.16, "r²SCAN": 4.39}, "level_above_valence_band_eV": {"HSE06": 0.96, "DD-r²SCAN": 1.29, "HISS": 1.12, "r²SCAN": 0.68}, "distance_between_the_minima_u½Å": {"HSE06": 1.43, "DD-r²SCAN": 1.36, "HISS": 1.37, "r²SCAN": 1.38}, "longest_move_of_an_atom_Å": {"HSE06": 0.05, "DD-r²SCAN": 0.05, "HISS": 0.05, "r²SCAN": 0.04}, "part_of_each_relaxation_energy_from_ions_beyond_the_cell_eV": 0.33, "states": [{"charge": 1, "net_spin_μB": 1, "structure_in_HSE06": "One Co lies on a 6-fold site of Al, with 6 O at 1.86 to 1.87 Å.", "relaxation_energy_eV": {"HSE06": 0.78, "DD-r²SCAN": 0.81, "HISS": 0.86, "r²SCAN": 0.69}, "phonon_energy_meV": {"HSE06": 43, "DD-r²SCAN": 47, "HISS": 49, "r²SCAN": 40}, "Huang_Rhys_factor": {"HSE06": 15.0, "DD-r²SCAN": 14.0, "HISS": 15.0, "r²SCAN": 13.0}}, {"charge": 0, "net_spin_μB": 0, "structure_in_HSE06": "One Co lies on a 6-fold site of Al, with 6 O at 1.91 Å.", "relaxation_energy_eV": {"HSE06": 0.81, "DD-r²SCAN": 0.84, "HISS": 0.89, "r²SCAN": 0.72}, "phonon_energy_meV": {"HSE06": 45, "DD-r²SCAN": 48, "HISS": 50, "r²SCAN": 41}, "Huang_Rhys_factor": {"HSE06": 15.0, "DD-r²SCAN": 15.0, "HISS": 15.0, "r²SCAN": 14.0}}], "electron_capture": {"reaction": "Co_Al(+1) + e⁻ → Co_Al(0)", "centre": "attractive", "energy_released_eV": {"HSE06": 4.51, "DD-r²SCAN": 4.95, "HISS": 5.04, "r²SCAN": 3.71}, "barrier_on_the_curves_eV": {"HSE06": "over 2.5", "DD-r²SCAN": "over 2.5", "HISS": "over 2.5", "r²SCAN": "over 2.5"}, "Marcus's_barrier_eV": {"HSE06": "over 2.5", "DD-r²SCAN": "over 2.5", "HISS": "over 2.5", "r²SCAN": "over 2.5"}, "emitted_light_eV": {"HSE06": 3.7, "DD-r²SCAN": 4.11, "HISS": 4.14, "r²SCAN": 3.0}, "its_width_at_0_K_eV": {"HSE06": 0.51, "DD-r²SCAN": 0.53, "HISS": 0.55, "r²SCAN": 0.48}, "absorbed_light_that_frees_the_carrier_eV": {"HSE06": 5.29, "DD-r²SCAN": 5.76, "HISS": 5.9}, "doubts_on_the_cross_section": "In HSE06 the capture releases over three times its relaxation energy, where one vibration gives far too little, and other routes usually take over. The coupling along the line is very weak, as it is where symmetry forbids it, so other vibrations, or a band just past the edge, may carry the capture. An attractive centre often captures much faster through its hydrogen-like states.", "direct_multiphonon_cross_section_at_300_K_cm²": {"HSE06": "under 1e-24", "DD-r²SCAN": "under 1e-24", "HISS": "under 1e-24", "r²SCAN": "under 1e-24"}, "in_HSE06": {"coupling_eV_per_u½Å": 0.0024, "coupling_taken_at": "Co_Al(+1)", "Sommerfeld_factor_at_300_K": 4.6}}, "hole_capture": {"reaction": "Co_Al(0) + h⁺ → Co_Al(+1)", "centre": "neutral", "energy_released_eV": {"HSE06": 0.96, "DD-r²SCAN": 1.29, "HISS": 1.12, "r²SCAN": 0.68}, "barrier_on_the_curves_eV": {"HSE06": 0.01, "DD-r²SCAN": 0.08, "HISS": 0.02, "r²SCAN": 0.0}, "Marcus's_barrier_eV": {"HSE06": 0.01, "DD-r²SCAN": 0.07, "HISS": 0.02, "r²SCAN": 0.0}, "emitted_light_eV": {"HSE06": 0.17, "DD-r²SCAN": 0.49, "HISS": 0.26}, "absorbed_light_that_frees_the_carrier_eV": {"HSE06": 1.77, "DD-r²SCAN": 2.13, "HISS": 2.02, "r²SCAN": 1.39}, "doubts_on_the_cross_section": "The coupling along the line is very weak, as it is where symmetry forbids it, so other vibrations, or a band just past the edge, may carry the capture.", "direct_multiphonon_cross_section_at_300_K_cm²": {"HSE06": 1.8e-17, "DD-r²SCAN": 3.8e-18, "HISS": 1.2e-17, "r²SCAN": 2.1e-17}, "its_range_among_the_hybrids_in_decades": 0.7, "in_HSE06": {"coupling_eV_per_u½Å": 0.0016, "coupling_taken_at": "Co_Al(+1)", "Sommerfeld_factor_at_300_K": 1.0, "coefficient_at_300_K_cm³_per_s": 1.3e-10, "cross_section_cm²": {"150 K": 2.5e-17, "450 K": 1.4e-17}, "its_activation_energy_near_300_K_eV": -0.01}}, "agreement_between_methods": {"the_level_lies": {"in the gap's lower half": "HSE06, DD-r²SCAN, HISS and r²SCAN"}, "the_lower_barrier_on_the_curves_is": {"the hole's": "HSE06, DD-r²SCAN, HISS and r²SCAN"}, "the_electron's_capture_is": {"inverted": "HSE06, DD-r²SCAN, HISS and r²SCAN"}, "the_hole's_capture_is": {"inverted": "HSE06, DD-r²SCAN and HISS", "not inverted": "r²SCAN"}, "range_of_λ_among_the_hybrids_as_percent_of_its_mean": 10}, "atoms_in_HSE06": {"orbital_that_takes_the_carrier": "By Löwdin's projections at x = 0.5 and one k-point, which can make like atoms differ, it has 80% on Co1 (mostly d), and 0% on the half of the atoms that is furthest from the defect.", "bonds_and_near_distances_that_change_most_Å_from_+1_to_0": ["Al2–O1 1.986 → 1.919", "Al1–O2 1.985 → 1.919", "Al4–O3 1.983 → 1.920", "Al3–O4 1.983 → 1.919", "Al6–O5 1.981 → 1.919", "Al5–O6 1.980 → 1.919"], "columns": "atom | place at x = 0, in Å from the defect's middle | move to x = 1, in Å | moments at x = 0 and 1, in μB | Bader charges likewise", "nearest_atoms": ["Co1 | 0.00 0.00 0.00 | 0.00 0.00 0.00 | 1.01 0.00 | 1.74 1.54", "O1 | 1.20 -0.95 1.06 | 0.03 0.00 0.04 | 0.00 0.00 | -1.34 -1.42", "O2 | -1.21 0.95 -1.06 | -0.03 0.00 -0.04 | 0.00 0.00 | -1.34 -1.42", "O3 | 1.42 0.58 -1.06 | 0.03 0.02 -0.03 | 0.00 0.00 | -1.34 -1.42", "O4 | -1.42 -0.58 1.06 | -0.03 -0.02 0.03 | 0.00 0.00 | -1.34 -1.42", "O5 | 0.21 1.51 1.08 | -0.01 0.05 0.01 | -0.01 0.00 | -1.35 -1.42", "O6 | -0.21 -1.51 -1.08 | 0.01 -0.05 -0.01 | -0.01 0.00 | -1.35 -1.42", "Al1 | -2.71 1.56 -2.20 | 0.01 0.00 0.01 | 0.00 0.00 | 2.59 2.59", "Al2 | 2.71 -1.56 2.20 | -0.01 0.00 -0.01 | 0.00 0.00 | 2.59 2.59", "Al3 | -2.71 -1.57 2.20 | 0.01 0.01 -0.01 | 0.00 0.00 | 2.59 2.59", "Al4 | 2.71 1.57 -2.20 | -0.01 -0.01 0.01 | 0.00 0.00 | 2.59 2.59", "Al5 | 0.01 -3.13 -2.20 | 0.00 0.01 0.01 | 0.00 0.00 | 2.59 2.59", "Al6 | -0.01 3.13 2.20 | 0.00 -0.01 -0.01 | 0.00 0.00 | 2.59 2.59"]}, "curves_in_HSE06": {"columns": "x | Q in u½Å | the cell's energy in eV above its own minimum, of Co_Al(+1) | of Co_Al(0). Brackets mark a point that the curve leaves out, as one charge's electrons are changing their state there or before it, and a dash one that wasn't obtained.", "points": ["-2.36 | -3.37 | 2.603 | 5.382", "-1.74 | -2.48 | 1.402 | 3.580", "-1.14 | -1.63 | 0.601 | 2.198", "-0.55 | -0.79 | 0.141 | 1.162", "0.00 | 0.00 | 0.000 | 0.485", "0.25 | 0.36 | 0.028 | 0.274", "0.50 | 0.71 | 0.114 | 0.122", "0.75 | 1.07 | 0.257 | 0.031", "1.00 | 1.43 | 0.455 | 0.000", "1.54 | 2.19 | 1.065 | 0.142", "2.10 | 2.99 | 1.951 | 0.603", "2.67 | 3.81 | (2.646) | 1.404", "3.26 | 4.65 | – | 2.605"]}, "host_crystal": {"primitive_cell_Å": ["-2.6844 1.5498 4.3704", "-2.6844 -1.5498 -4.3704", "0.0000 -3.0997 4.3704"], "supercell_matrix": [[-1, 1, -1], [-1, 1, 3], [3, 1, -1]], "nearest_image_Å": 13.1, "means_over_directions_in_r²SCAN": {"optical_permittivity": 4.42, "static_permittivity": 27.1, "mean_longitudinal_optical_phonon_meV": 78}, "masses_of_one_band_and_valley_in_HSE06": {"electron": {"density_of_states": 0.57, "harmonic_mean": 0.56}, "hole": {"density_of_states": 2.6, "harmonic_mean": 1.6}}}, "notes_on_the_results": {"notes_with_values_in_HSE06_unless_they_name_another_method": ["At its own structure Co_Al(0) has a lower electronic state than the one whose values are given: by 0.07 eV in DD-r²SCAN (net spin 0 μB)."]}, "run_times": ["HSE06 relaxation and search for lower electronic states in our DFT code, 3 runs (160 atoms): 44 to 53 s each on one H100.", "HSE06 in our DFT code: both charges' relaxations, the points of both curves, and the searches for lower electronic states (160 atoms): 338 s on one H100.", "HSE06 relaxation of the perfect supercell, and band edges in the primitive cell, in our DFT code (160 atoms): 13 s on one H100.", "HSE06 electron–phonon couplings with the band edges in our DFT code (160 atoms): 129 s on one H100.", "DD-r²SCAN in our DFT code: both charges' relaxations, the points of both curves, and the searches for lower electronic states (160 atoms): 1,007 s on one H100.", "DD-r²SCAN relaxation of the perfect supercell, and band edges in the primitive cell, in our DFT code (160 atoms): 14 s on one H100.", "HISS in our DFT code: both charges' relaxations, the points of both curves, and the searches for lower electronic states (160 atoms): 447 s on one H100.", "HISS relaxation of the perfect supercell, and band edges in the primitive cell, in our DFT code (160 atoms): 25 s on one H100.", "r²SCAN in our DFT code: both charges' relaxations, the points of both curves, and the searches for lower electronic states (160 atoms): 1,918 s on 32 vCPUs (AMD EPYC 9755).", "r²SCAN relaxation of the perfect supercell, and band edges in the primitive cell, in our DFT code (160 atoms): 40 s on 32 vCPUs (Intel Xeon)."]}